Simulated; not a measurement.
{"formula": "BaCa2Zn6", "space_group": "P6/mmm", "property": "relaxed structure and formation energy", "method": {"name": "r²SCAN", "program": "dft", "known_error": "On alloys and other crystals with few anions or none in our tests, it missed measured formation enthalpies by 0.05 eV per atom and volumes by 1.5% on average. Its competing phases and elements may have used any of our builds. Put on one zero, their energies agreed within 0.13 meV per atom in nine of ten, but about one magnetic run in fifty ended in another state."}, "notes": ["A learned potential took the relaxation's first steps, and DFT finished it. No distortion of lower symmetry was looked for, except any that an order of spins or orbitals brings, so the crystal may be unstable against one.", "The hull is built from a list of measured and predicted phases of these elements, in the same method. Most of those were relaxed by a learned potential and then loosely by DFT, which in a few left the potential's cell as it was.", "The states at the Fermi level are averaged over about 0.1 eV.", "The formation energy is relative to bcc Ba, fcc Ca and hcp Zn.", "Our list of phases has no other structure of this formula, so none was compared."], "values": {"formation_energy_eV_per_atom": -0.23, "energy_above_hull_meV_per_atom": 58, "cohesive_energy_eV_per_atom": 1.9, "band_gap_eV": 0.0, "states_at_fermi_level_per_eV_per_atom": 0.6, "unenhanced_sommerfeld_coefficient_mJ_per_K2_per_mol_of_atoms": 1.41, "density_g_per_cm3": 4.72, "volume_Å3_per_atom": 23.82, "magnetic_order": "none", "dimensions_of_bonding": 3, "is_polar": false, "nearest_neighbours_Å": {"Zn–Zn": 2.48, "Ca–Zn": 3.28, "Ba–Zn": 3.35}, "neighbours": {"Ba": "12 Zn at 3.35 Å", "Ca": "12 Zn at 3.28 Å", "Zn": "3 Zn (1 at 2.48 and 2 at 2.66 Å), 4 Ca at 3.28 Å and 2 Ba at 3.35 Å"}, "lowest_mixture_of_other_formulas": [{"formula": "CaZn2", "space_group": "Imma", "share_of_atoms": 0.667, "formation_energy_eV_per_atom": -0.318, "structure_is_from": "the Materials Project"}, {"formula": "Ba2Zn3", "space_group": "Immm", "share_of_atoms": 0.238, "formation_energy_eV_per_atom": -0.215, "structure_is_from": "Alexandria"}, {"formula": "BaZn5", "space_group": "Cmcm", "share_of_atoms": 0.095, "formation_energy_eV_per_atom": -0.26, "structure_is_from": "the Materials Project"}], "energy_above_that_mixture_meV_per_atom": 58}, "structure": {"cell": {"a": 7.798, "c": 4.07}, "sites": [["Ba", "1a", 0, 0, 0], ["Ca", "2c", "1/3", "2/3", 0], ["Zn", "6k", 0.3407, 0, 0.5]], "relaxed_in": "r²SCAN", "before_relaxation": {"source": "a calculated one from the Alexandria database", "space_group": "P6/mmm", "cell": {"a": 7.97, "c": 3.97}, "sites": [["Ba", "1a", 0, 0, 0], ["Ca", "2c", "1/3", "2/3", 0], ["Zn", "6k", 0.3416, 0, 0.5]]}}, "notes_on_the_results": {"notes": ["No lower state came from starting with parallel spins."]}, "run_times": {"relaxation_and_ground_state": ["The learned potential PET-MAD, first guess at the structure, which DFT may not use (9 atoms): 11 s on 4 vCPUs (Intel Xeon).", "r²SCAN single point, 5 runs (9 atoms): from 8 s (225 k-points, light settings) to 12 s (225 k-points, spin-polarised, light settings) on 4 vCPUs (AMD EPYC), summing to 51 s.", "r²SCAN relaxation (9 atoms, 225 k-points, 5 steps): 12 s on 4 vCPUs (AMD EPYC).", "r²SCAN relaxation (9 atoms, 588 k-points, 7 steps): 12 s on 16 vCPUs (AMD EPYC).", "r²SCAN single point with band energies (9 atoms, 250 k-points, bands at 120 k-points): 8 s on 16 vCPUs (AMD EPYC).", "Together these used 10 vCPU-minutes."]}}